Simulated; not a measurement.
{"formula": "BiMg30NiO32", "space_group": "Pmmm", "property": "electric field gradients and quadrupole couplings", "method": {"name": "r²SCAN+U (U = 2.4 eV on Ni)", "program": "our DFT code", "known_error": "In our tests on 74 crystals, none a known magnet or with a U, 83 quadrupole couplings lay typically 10% from the measured ones, but small ones can be far off, and in four salts with nearly degenerate d orbitals Fe's Mössbauer splittings were mostly 1.6 to 3 times too large."}, "notes": ["The gradients are for atoms at rest. Vzz is the tensor's principal value of largest size. A coupling is the size of eQVzz/h, for the isotope's tabulated quadrupole moment Q (Stone, IAEA, INDC(NDS)-0833, 2021, and for Bi arXiv:2503.19488). A site's number counts its element's sites in the structure's order. The gradients are calculated with harder PAW data than usual, which can change the gradients at elements other than Bi by about a tenth.", "Spin–orbit coupling is left out, which can move the gradients at and beside Bi. In our tests it moved some heavy elements' by next to nothing, and Bi's in Bi₂Se₃ by over half.", "The gradient at Ni is less sure than the known error says. In our repeats of gradients over 0.3 × 10²¹ V/m² that passed our other checks, our DFT code's and VASP's sizes differed by over a quarter at 17 of 48 sites of Ni and 12 of 44 of Ir, against 4% of all others.", "The gradients are those of the magnetic state, whose order, uneven filling of the orbitals or slight distortion can give a site a gradient or an asymmetry that the structure's symmetry forbids. Where it makes a site's atoms differ, the largest is given. An NQR line leaves out the hyperfine field of that order, which would split it.", "The remaining notes are on the crystal's structure and ground state.", "In our tests on oxides, the gap in r²SCAN with a U missed measured ones by 0.5 eV on average, and was about as often too wide as too narrow.", "With spin–orbit coupling a gap in r²SCAN+U is usually too narrow, so it needn't be nearer the real one than the gap without.", "r²SCAN+U can choose the wrong magnetic order, or give one to a crystal that really has none.", "With a U, an order of the d orbitals can distort a crystal far more than it really does."], "caution": "Some of these results are doubtful; see the notes after them.", "structure": {"cell": {"a": 8.484, "b": 8.522, "c": 8.53}, "sites": [["Bi", "1a", 0, 0, 0], ["Mg", "1b", 0.5, 0, 0], ["Mg", "1c", 0, 0, 0.5], ["Mg", "1d", 0.5, 0, 0.5], ["Mg", "1e", 0, 0.5, 0], ["Mg", "1g", 0, 0.5, 0.5], ["Mg", "1h", 0.5, 0.5, 0.5], ["Mg", "4u", 0, 0.2585, 0.2568], ["Mg", "4v", 0.5, 0.2539, 0.2486], ["Mg", "4w", 0.2584, 0, 0.257], ["Mg", "4x", 0.2546, 0.5, 0.2494], ["Mg", "4y", 0.2614, 0.2601, 0], ["Mg", "4z", 0.252, 0.2519, 0.5], ["Ni", "1f", 0.5, 0.5, 0], ["O", "2i", 0.2656, 0, 0], ["O", "2j", 0.2511, 0, 0.5], ["O", "2k", 0.2451, 0.5, 0], ["O", "2l", 0.2474, 0.5, 0.5], ["O", "2m", 0, 0.2665, 0], ["O", "2n", 0, 0.2517, 0.5], ["O", "2o", 0.5, 0.2368, 0], ["O", "2p", 0.5, 0.2478, 0.5], ["O", "2q", 0, 0, 0.2671], ["O", "2r", 0, 0.5, 0.253], ["O", "2s", 0.5, 0, 0.2549], ["O", "2t", 0.5, 0.5, 0.2669], ["O", "8A", 0.2491, 0.2493, 0.2491]], "relaxed_in": "r²SCAN+U (U = 2.4 eV on Ni)", "starting_structure": "a calculated one from the Materials Project"}, "values": {"sites": {"Bi": {"Vzz_1e21_V_per_m2": -5.31, "asymmetry": 0.82, "Vzz_axis": "along a (towards a neighbouring O)", "isotope": "209Bi", "quadrupole_coupling_size_MHz": 54.1, "highest_NQR_line_MHz": 8.51}, "Mg1": {"Vzz_1e21_V_per_m2": 2.1, "asymmetry": 0.08, "isotope": "25Mg", "quadrupole_coupling_size_MHz": 10.1, "highest_NQR_line_MHz": 3.03}, "Mg2": {"Vzz_1e21_V_per_m2": -1.7, "asymmetry": 0.15, "isotope": "25Mg", "quadrupole_coupling_size_MHz": 8.2, "highest_NQR_line_MHz": 2.45}, "Mg3": {"Vzz_1e21_V_per_m2": -0.29, "asymmetry": 0.88, "isotope": "25Mg", "quadrupole_coupling_size_MHz": 1.39, "highest_NQR_line_MHz": 0.375}, "Mg4": {"Vzz_1e21_V_per_m2": -1.42, "asymmetry": 0.97, "isotope": "25Mg", "quadrupole_coupling_size_MHz": 6.85, "highest_NQR_line_MHz": 1.82}, "Mg5": {"Vzz_1e21_V_per_m2": -0.28, "asymmetry": 0.95, "isotope": "25Mg", "quadrupole_coupling_size_MHz": 1.35, "highest_NQR_line_MHz": 0.361}, "Mg6": {"Vzz_1e21_V_per_m2": -2.42, "asymmetry": 0.03, "isotope": "25Mg", "quadrupole_coupling_size_MHz": 11.6, "highest_NQR_line_MHz": 3.49}, "Mg7": {"Vzz_1e21_V_per_m2": 0.45, "asymmetry": 0.34, "isotope": "25Mg", "quadrupole_coupling_size_MHz": 2.17, "highest_NQR_line_MHz": 0.638}, "Mg8": {"Vzz_1e21_V_per_m2": -0.26, "asymmetry": 0.04, "isotope": "25Mg", "quadrupole_coupling_size_MHz": 1.23, "highest_NQR_line_MHz": 0.369}, "Mg9": {"Vzz_1e21_V_per_m2": 0.36, "asymmetry": 0.49, "isotope": "25Mg", "quadrupole_coupling_size_MHz": 1.74, "highest_NQR_line_MHz": 0.5}, "Mg10": {"Vzz_1e21_V_per_m2": -0.32, "asymmetry": 0.59, "isotope": "25Mg", "quadrupole_coupling_size_MHz": 1.55, "highest_NQR_line_MHz": 0.44}, "Mg11": {"Vzz_1e21_V_per_m2": -0.62, "asymmetry": 0.74, "isotope": "25Mg", "quadrupole_coupling_size_MHz": 2.96, "highest_NQR_line_MHz": 0.817}, "Mg12": {"Vzz_1e21_V_per_m2": 0.25, "asymmetry": 0.94, "isotope": "25Mg", "quadrupole_coupling_size_MHz": 1.19, "highest_NQR_line_MHz": 0.317}, "Ni": {"Vzz_1e21_V_per_m2": 28.5, "asymmetry": 0.11, "isotope": "61Ni", "quadrupole_coupling_size_MHz": 112, "highest_NQR_line_MHz": 56.0}, "O1": {"Vzz_1e21_V_per_m2": 0.39, "asymmetry": 0.08, "isotope": "17O", "quadrupole_coupling_size_MHz": 0.239, "highest_NQR_line_MHz": 0.072}, "O2": {"Vzz_1e21_V_per_m2": 0.53, "asymmetry": 0.31, "isotope": "17O", "quadrupole_coupling_size_MHz": 0.331, "highest_NQR_line_MHz": 0.098}, "O3": {"Vzz_1e21_V_per_m2": 1.21, "asymmetry": 0.8, "isotope": "17O", "quadrupole_coupling_size_MHz": 0.747, "highest_NQR_line_MHz": 0.204}, "O4": {"Vzz_1e21_V_per_m2": -0.58, "asymmetry": 0.78, "isotope": "17O", "quadrupole_coupling_size_MHz": 0.358, "highest_NQR_line_MHz": 0.098}, "O5": {"Vzz_1e21_V_per_m2": -0.25, "asymmetry": 0.05, "isotope": "17O", "quadrupole_coupling_size_MHz": 0.157, "highest_NQR_line_MHz": 0.047}, "O6": {"Vzz_1e21_V_per_m2": 0.4, "asymmetry": 0.21, "isotope": "17O", "quadrupole_coupling_size_MHz": 0.246, "highest_NQR_line_MHz": 0.073}, "O7": {"Vzz_1e21_V_per_m2": -0.68, "asymmetry": 0.43, "isotope": "17O", "quadrupole_coupling_size_MHz": 0.422, "highest_NQR_line_MHz": 0.122}, "O8": {"Vzz_1e21_V_per_m2": -0.52, "asymmetry": 0.79, "isotope": "17O", "quadrupole_coupling_size_MHz": 0.324, "highest_NQR_line_MHz": 0.089}, "O9": {"Vzz_1e21_V_per_m2": 0.21, "asymmetry": 0.48, "isotope": "17O", "quadrupole_coupling_size_MHz": 0.133, "highest_NQR_line_MHz": 0.038}, "O10": {"Vzz_1e21_V_per_m2": 0.4, "asymmetry": 0.33, "isotope": "17O", "quadrupole_coupling_size_MHz": 0.247, "highest_NQR_line_MHz": 0.073}, "O11": {"Vzz_1e21_V_per_m2": 0.43, "asymmetry": 0.99, "isotope": "17O", "quadrupole_coupling_size_MHz": 0.269, "highest_NQR_line_MHz": 0.071}, "O12": {"Vzz_1e21_V_per_m2": -0.33, "asymmetry": 0.29, "isotope": "17O", "quadrupole_coupling_size_MHz": 0.203, "highest_NQR_line_MHz": 0.06}, "O13": {"Vzz_1e21_V_per_m2": -0.191, "asymmetry": 0.83, "isotope": "17O", "quadrupole_coupling_size_MHz": 0.118, "highest_NQR_line_MHz": 0.032}}}, "ground_state": {"method": "r²SCAN+U", "program": "our DFT code", "energy_above_hull_meV_per_atom": 81, "magnetic_order": "ferromagnetic", "kind_of_order_is_decided_in_this_method": false}, "notes_on_the_results": {"notes": ["By Löwdin's projections, Bi's p orbital along the axis of Vzz holds 0.62 electrons, and the two across it 0.61 each on average. These counts move charge from anions to cations, so they compare only between sites with like neighbours, and to about 0.03 electron. In our tests an imbalance of under 0.2 electron followed the gradient poorly.", "Where the asymmetry is near 1, Vzz's sign and axis say little.", "The remaining notes are on the crystal's structure and ground state.", "The crystal's structure is within 0.1 Å of space group P4/mmm.", "The crystal's relaxation began in space group P4/mmm with 64 atoms in the primitive cell, and didn't keep that symmetry.", "The magnetic order is undecided, since the lowest states are too close to rank with confidence. The spins lie 8.5 Å or more apart and hardly couple, so they would be paramagnetic at all but the lowest temperatures.", "The electrons with a U may settle in several states, and this is the lowest that a search found in this cell.", "The ground state's band edges weren't searched for again with spin–orbit coupling, so its gap with that may be too wide."]}, "run_times": {"this_property": ["Our DFT code, r²SCAN+U single point with electric field gradients (64 atoms, 72 k-points, spin-polarised, 800 eV cutoff): 4.2 min on 16 vCPUs (Intel Xeon).", "Our DFT code, r²SCAN+U single point (64 atoms, 72 k-points, spin-polarised): 3.2 min on 16 vCPUs (Intel Xeon).", "Together these used 2.0 vCPU-hours."]}}